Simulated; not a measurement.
{"property": "XPS core-level shifts at a defect", "host": "β-Ga₂O₃", "formula": "Ga2O3", "space_group": "C2/m", "defect": "Zn on a site of Ga next to a vacancy of O", "symbol": "Zn_Ga–v_O(-1)", "charge": -1, "series": ["Core-level shifts of Zn in β-Ga₂O₃", "Core-level shifts of the host's atoms around a guest on a site of Ga next to a vacancy of O in β-Ga₂O₃"], "method": "Every value is calculated by DFT, and not measured, in the plane-wave PAW program VASP 6.6.1. The cell has 170 sites, on a lattice from r²SCAN in our DFT code, with one mean-value k-point, a cutoff of 410 eV, a finer grid for the density than usual and the PAW files Ga_d_GW, O and Zn. The start is the lowest state of this charge in an earlier search of many sites, shapes and spins, in r²SCAN and HSE06. Its relaxation is in the meta-GGA r²SCAN, as a closed shell. That state's bonds, charges and core levels are used to choose at most three atoms, within 5.5 Å of the defect. On that structure, r²SCAN, the screened hybrid HSE06 and the GGA PBEsol give each one's binding energy as the difference of two total energies (ΔSCF), without and with a whole core hole. Its electron leaves the cell, the valence electrons relax, and the atoms and the other core electrons are held. The hole has no spin, and there is no spin–orbit coupling. Such an energy holds a constant of the PAW file, so only its shift is given, from a reference in the same supercell. Our own code aligns each cell with the perfect one by its far atoms' core levels, and takes out the potential of a charged defect's images, as Kumagai and Oba's point charges (Phys. Rev. B 89, 195205) in the crystal's calculated static permittivity. Bader charges are from critic2, with the smooth valence density summed in the whole density's basins, so they can differ from all-electron ones. The warm-ups start from neutral atoms' density, which in a charged cell draws a harmless warning from VASP's mixer (BRMIX).", "definitions": "A positive shift is to a higher binding energy. It's that between two peaks of one sample, with one Fermi level, in the limit of few defects. A defect that moves the Fermi level also moves all the peaks together, which isn't counted. A charged defect's own potential is counted, with no screening by free carriers or by a nearby defect of the other sign. The initial-state part is from the Kohn–Sham core level in the ground state, and the screening part is the rest, which is negative where the electrons screen the hole better than at the reference. The final state is the one that an SCF with a closed shell reached, and there are no satellites, widths or intensities. Few atoms lie beside a dilute defect, so a shift doesn't show that its peak could be seen. A small v is a vacancy.", "lab_check": "This method missed its lab check, whose mark was a mean miss of 25%. On 36 shifts of a host's atom with one or two known bonds changed, r²SCAN's mean miss was 0.63 eV, or 56% of the measured shifts' mean size (59% in HSE06 and 52% in PBEsol). Of the 34 that were measured at 0.3 eV or more, it gave 33 the right sign and 1 almost no shift, but it gave the smaller shift of Si–H in silicon the wrong sign. All are lines of O, C, Si, Ge or As, so no metal's line was checked, and none was measured at a lone defect in a bulk crystal. They are of the same bond at a surface, at an interface or in a film, where its strain, screening and charge differ. Our shift was too large in 13 of the 14 where our defect was charged (mostly O–H), and too small in 15 of the 22 where it was neutral. On 6 shifts between two forms of a guest, mostly in heavily doped or implanted samples, r²SCAN's mean miss was 2.55 eV (89%), with every sign right. Most of that miss is from two shifts in SiO₂ between forms of opposite charge, which it made about 2.5 times too large.", "known_error": "In our tests in r²SCAN, a cell about twice as large moved 35 shifts at 16 charged defects by a mean 0.02 eV (1.5% of their mean size) and at most 0.08, and 12 shifts at 6 neutral ones by a mean 0.04 eV (6%) and at most 0.15, at a deep defect in silicon. A cutoff of 600 eV with harder PAW files for the light elements moved 20 shifts by a mean 0.01 eV (0.7%). Like atoms' core levels in the perfect cells differ by up to 0.04 eV, and mostly by under 0.01, so a shift of under 0.1 eV means little. Searching 61 defects again, with three times the random moves, found a lower state at 7 of their 183 stable charges (4%).", "notes": ["Any electrons in the empty site are counted in its neighbours' Bader charges, and can be shared out unevenly among like atoms, so only their sum is reliable."], "lines": [{"line": "Zn 2p", "atom": "Zn1", "which": "the defect's own Zn", "neighbours_in_r²SCAN": "5 O at 1.98 to 2.15 Å", "Bader_charge_in_r²SCAN_e": 1.3, "against": "the line of Zn_Ga(-1) in the same crystal", "shift_eV": {"r²SCAN": 0.5, "HSE06": 0.51, "PBEsol": 0.47}, "agreement_between_methods": "The three methods agree on the sign. They span 0.04 eV, or 8% of their mean size.", "parts_in_r²SCAN_eV": {"initial_state": 0.79, "screening": -0.29}, "alignment_and_images_included_in_r²SCAN_eV": -0.02, "reference_sites_in_r²SCAN": [{"neighbours": "6 O at 2.00 to 2.21 Å", "Bader_charge_e": 1.38}]}, {"line": "Ga 2p", "atom": "Ga2", "which": "the Ga whose bonds the defect changes most, or one of several such, which is on or near a site of its own, 1.6 Å from the nearest part of the defect", "neighbours_in_r²SCAN": "3 O at 1.89 to 1.94 Å and 1 Ga at 2.49 Å", "Bader_charge_in_r²SCAN_e": 1.31, "against": "the line of Ga on the same kind of site in the perfect crystal", "shift_eV": {"r²SCAN": -0.68, "HSE06": -0.7, "PBEsol": -0.65}, "shift_from_the_mean_line_of_all_its_sites_eV": {"r²SCAN": -0.64, "HSE06": -0.65, "PBEsol": -0.58}, "agreement_between_methods": "The three methods agree on the sign. They span 0.05 eV, or 7% of their mean size.", "parts_in_r²SCAN_eV": {"initial_state": -0.22, "screening": -0.46}, "alignment_and_images_included_in_r²SCAN_eV": -0.35, "reference_sites_in_r²SCAN": [{"is_this_atom's": true, "share": 0.5, "neighbours": "4 O at 1.84 to 1.87 Å", "Bader_charge_e": 1.91, "shift_from_the_mean_eV": 0.04}, {"share": 0.5, "neighbours": "6 O at 1.94 to 2.08 Å", "Bader_charge_e": 2.0, "shift_from_the_mean_eV": -0.04}]}, {"line": "O 1s", "atom": "O6", "which": "the O whose bonds the defect changes most, or one of several such, which is on or near a site of its own, 2.1 Å from the nearest part of the defect", "neighbours_in_r²SCAN": "3 Ga at 1.85 to 2.03 Å and 1 Zn at 2.06 Å", "Bader_charge_in_r²SCAN_e": -1.31, "against": "the line of O on the same kind of site in the perfect crystal", "shift_eV": {"r²SCAN": -0.57, "HSE06": -0.58, "PBEsol": -0.54}, "shift_from_the_mean_line_of_all_its_sites_eV": {"r²SCAN": -0.46, "HSE06": -0.48, "PBEsol": -0.43}, "agreement_between_methods": "The three methods agree on the sign. They span 0.04 eV, or 7% of their mean size.", "parts_in_r²SCAN_eV": {"initial_state": -0.61, "screening": 0.04}, "alignment_and_images_included_in_r²SCAN_eV": -0.35, "reference_sites_in_r²SCAN": [{"is_this_atom's": true, "share": 0.33, "neighbours": "4 Ga at 1.87 to 2.08 Å", "Bader_charge_e": -1.31, "shift_from_the_mean_eV": 0.1}, {"share": 0.33, "neighbours": "3 Ga at 1.84 to 1.94 Å", "Bader_charge_e": -1.3, "shift_from_the_mean_eV": 0.12}, {"share": 0.33, "neighbours": "3 Ga at 1.84 to 1.94 Å", "Bader_charge_e": -1.3, "shift_from_the_mean_eV": -0.22}]}], "structure_in_r²SCAN": {"shape": "One Zn lies on a 6-fold site of Ga, with 5 O at 1.98 to 2.15 Å. A 3-fold site of O is empty, 2.02 Å from the Zn. Of the host's other atoms, these have drawn together: Ga–Ga from 3.04 to 2.49 Å. The empty site of O is of kind 2 of 3, which has 3 Ga at 1.84 to 1.94 Å in the perfect crystal. The site of Ga that holds Zn is of kind 2 of 2, which has 6 O at 1.94 to 2.07 Å in the perfect crystal.", "largest_force_eV_per_Å": 0.02, "triplet_above_the_closed_shell_at_this_structure_and_k_point_eV": 3.14, "nearest_and_most_shifted_atoms": {"columns": "atom, x, y and z (Å from the defect's middle), Bader charge (e), and initial-state shift (eV; Ga 2p, O 1s and Zn 2p) from its own site in the perfect crystal, or for one of the defect's own atoms from its reference", "rows": ["Zn1 1.001 -0.001 0.155 +1.30 +0.79", "Ga2 -1.916 1.245 -0.432 +1.31 -0.22", "Ga3 -1.918 -1.248 -0.430 +1.32 -0.22", "O4 1.287 -1.569 -1.018 -1.29 -0.60", "O5 1.287 1.567 -1.020 -1.29 -0.61", "O6 2.905 0.001 0.936 -1.31 -0.61", "O7 0.760 1.566 1.599 -1.30 -0.53", "O8 0.759 -1.567 1.602 -1.30 -0.53", "O9 -1.556 -0.004 2.505 -1.31 -0.17", "O10 -1.025 2.900 -0.156 -1.29 -0.41", "O11 -1.026 -2.901 -0.154 -1.29 -0.41", "O12 -2.456 1.508 -2.220 -1.30 -0.51", "O13 -2.457 -1.508 -2.220 -1.30 -0.50", "O14 -3.329 1.516 0.866 -1.31 -0.51", "O15 -3.328 -1.517 0.867 -1.31 -0.50", "O16 -0.204 -0.002 -3.030 -1.31 -0.26"]}, "references": {"Zn_Ga(-1)": "One Zn lies on a 6-fold site of Ga, with 6 O at 2.00 to 2.21 Å. The site of Ga that holds Zn is of kind 2 of 2, which has 6 O at 1.94 to 2.07 Å in the perfect crystal."}, "primitive_cell_Å": ["0.0000 3.0398 0.0000", "-1.3888 0.0000 5.6410", "6.1283 -1.5199 0.0022"], "supercell_matrix": [[-2, -2, -1], [-4, 1, 0], [1, -1, -2]], "nearest_image_Å": 12.6}, "run_times": ["r²SCAN relaxation in VASP, with core levels and a triplet's single point, 2 runs (169 to 170 atoms): 1,948 to 2,573 s each on 16 vCPUs (AMD EPYC).", "r²SCAN relaxation of the perfect cell in VASP, with core levels (170 atoms): 1,010 s on 16 vCPUs (AMD EPYC).", "r²SCAN single point in VASP, and its Bader charges in critic2, 3 runs (169 to 170 atoms): 609 to 824 s each on 16 vCPUs (AMD EPYC, Intel Xeon).", "r²SCAN single points without a core hole and with each, in VASP, from a semilocal warm-up, 4 runs (169 to 170 atoms): 1,488 to 2,180 s each on 16 vCPUs (AMD EPYC).", "HSE06 single point without a core hole, in VASP, from a semilocal warm-up, 3 runs (169 to 170 atoms): 2,035 to 2,706 s each on 16 vCPUs (AMD EPYC).", "HSE06 single point with a core hole, in VASP, from a semilocal warm-up, 9 runs (169 to 170 atoms): 2,048 to 3,266 s each on 16 vCPUs (AMD EPYC, Intel Xeon).", "PBEsol single points without a core hole and with each, in VASP, from a semilocal warm-up, 4 runs (169 to 170 atoms): 679 to 1,241 s each on 16 vCPUs (AMD EPYC, Intel Xeon).", "PBEsol single point without a core hole, in VASP, from a semilocal warm-up (170 atoms): 371 s on 16 vCPUs (AMD EPYC)."]}